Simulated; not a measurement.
{"formula": "PtIrO4", "space_group": "I4_1md", "property": "effective masses", "method": {"name": "r²SCAN without spin–orbit coupling or phonons, as the bare bands' conductivity masses, averaged over each edge's carriers at 300 K", "program": "The DFT code and BoltzTraP2 26.3.1", "known_error": "Our tests don't cover masses that fail their checks, or that are from a gap under 0.1 eV."}, "notes": ["The remaining notes are on the crystal's structure and ground state.", "r²SCAN can choose the wrong magnetic order, or give one to a crystal that really has none."], "caution": "Some of these results are doubtful; see the notes after them.", "values": {"electron_mass_mₑ": null, "hole_mass_mₑ": null}, "structure": {"cell": {"a": 6.391, "c": 6.325}, "sites": [["Pt", "4a", 0, 0, 0], ["Ir", "4a", 0, 0, 0.4964], ["O", "8b", 0, 0.3052, 0.4996], ["O", "8b", 0, 0.3102, 0.9977]], "relaxed_in": "r²SCAN", "starting_structure": "a calculated one from the Alexandria database"}, "ground_state": {"method": "r²SCAN", "program": "dft", "energy_above_hull_meV_per_atom": 23, "magnetic_order": "antiferromagnetic"}, "notes_on_the_results": {"notes": ["Carrier masses, by BoltzTraP2 on the DFT code's bands in r²SCAN without spin–orbit coupling, whose gap is 0.09 eV. They are averaged over the carriers in all of a band edge's valleys at 300 K, with one relaxation time, and over magnetic domains. The figures in these notes are only a guide, and aren't given as values.", "Electrons: 2.85 mₑ in the ab plane and 2.58 along c, with a harmonic mean of 2.76. Their density-of-states mass, with all bands and valleys, is 3.63 mₑ. At the edge's own wavevector, the next band of its spin lies 0.11 eV higher. Among the states within 0.1 eV of the edge, that vertical distance falls to about 0.01 eV.", "Holes: 2.77 mₑ in the ab plane and 2.28 along c, with a harmonic mean of 2.58. Their density-of-states mass, with all bands and valleys, is 7.76 mₑ. At the edge's own wavevector, the next band of its spin lies 0.61 eV lower. Among the states within 0.1 eV of the edge, that vertical distance falls to zero.", "The magnetic cell is twice as large as the crystal's primitive cell. That folds the bands, so the next band can be the same one, brought from another wavevector.", "With a gap under 0.1 eV the masses are unsure, since a slight error in the levels could close it, or change a light mass greatly.", "The remaining notes are on the crystal's structure and ground state.", "In r²SCAN, a gap as narrow as this crystal's is often half the real one, or less.", "The moments vanish in a run with spin–orbit coupling, so the magnetic order that is given may exist only without it."]}, "run_times": {"this_property": ["r²SCAN single point with band energies, 7 runs (24 atoms, 384 k-points, spin-polarised): from 43 s (bands at 1 k-point) to 3.2 min (bands at 320 k-points) on 16 vCPUs (AMD EPYC), summing to 14 min.", "BoltzTraP2, band interpolation and Boltzmann transport (24 atoms, 16 bands, 644 irreducible k-points): 47 s on 4 vCPUs (AMD EPYC).", "Together these used 3.8 vCPU-hours."]}}